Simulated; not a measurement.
{"formula": "Ti4Ru3Pd", "space_group": "Pmmm", "property": "Bader charges", "method": {"name": "r²SCAN, with Bader's analysis of the density", "program": "our DFT code", "known_error": "In our tests on over 100 crystals, our DFT code's and VASP's mean charges of an element differed by 0.01 e in the median, and by about 0.3 e at most, in perchlorates, where our DFT code's match a calculation with all the electrons."}, "notes": ["A Bader charge is not an oxidation state: in a salt it's usually smaller, and in an alloy it also counts how the atoms share the space.", "Our own script averages the atoms' charges, and gives any maximum of the density on a bond between two like atoms of a non-metal or metalloid to those atoms.", "Electrons between the atoms, as in an electride, count as an atom's unless the density has a maximum there."], "caution": "The crystal's structure or ground state is in some doubt; see the notes after the results.", "values": {"mean_charges_e": {"Ti": 1.43, "Ru": -1.46, "Pd": -1.34}, "mean_basin_volumes_Å3": {"Ti": 9.4, "Ru": 20.1, "Pd": 19.6}}, "structure": {"cell": {"a": 3.092, "b": 4.372, "c": 8.695}, "sites": [["Ti", "1a", 0, 0, 0], ["Ti", "1c", 0, 0, 0.5], ["Ti", "2r", 0, 0.5, 0.2425], ["Ru", "1f", 0.5, 0.5, 0], ["Ru", "2s", 0.5, 0, 0.2503], ["Pd", "1h", 0.5, 0.5, 0.5]], "relaxed_in": "r²SCAN", "starting_structure": "a calculated one from the Alexandria database"}, "ground_state": {"method": "r²SCAN", "program": "our DFT code", "energy_above_hull_meV_per_atom": 54, "magnetic_order": "antiferromagnetic", "kind_of_order_is_decided_in_this_method": false}, "notes_on_the_results": {"notes": ["The remaining notes are on the crystal's structure and ground state.", "The magnetic order is undecided, since the lowest states are too close to rank with confidence. DFT often gives a metal weak moments that the real one lacks, so this one's may not be real."]}, "run_times": {"this_property": ["Our DFT code, r²SCAN single point with Bader charges (16 atoms, 352 k-points, spin-polarised): 52 s on 16 vCPUs (AMD EPYC)."]}}